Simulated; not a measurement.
{"material": "amorphous SiO₂/largely crystalline HfO₂ with an oxide layer of C, at 10.9×10¹⁴ cations/cm²", "family": "thinner and thicker dipole layers between amorphous silica and largely crystalline hafnia", "design": {"dopant": "C", "codopant": null, "share": 50, "cations": 12}, "added_cations_1e14_per_cm2": {"C": 10.88}, "method": "Learned potentials made this structure. NEP89 quenched the two films, and PET-MAD relaxed them, and then, with every mass set to 25 u, melted the middle of the stack at 5000 K, held it at 3200 K for 4.5 ps, cooled it to 1400 K in 9 ps and then to 100 K, and relaxed it. r²SCAN at 500 eV (PAW, Γ point, dipole correction) then relaxed it for up to 12 steps, towards 0.12 eV/Å. Atoms tagged 0 stayed where the potentials put them, and those tagged 2 moved as one body. The undoped stacks' and crystalline oxides' values were calculated beforehand in the DFT code, with the same PAW files. A threshold shift is the vacuum step of a blank, which is the same stack with a layer of HfO₂, less this stack's. In trials with C alone, at eight cations a cell, no chain of bonds joined the silica to the hafnia in 12 of 16 cells. The shift of such a cell is that of two separate faces with the oxide between them, and not of a bonded gate stack. About half of the carbon was free CO₂. The blank's layer has as many cations as this one. What HSE06 adds to the blank is taken from a blank with eight. No cell was tested for whether bonds still join the silica to the hafnia.", "check_against_measurements": "At this dose the method failed its check. With La, Al and Y, mean shifts from the blank were 0.37 V off, where predicting no shift gives 0.29, though the three came out in the measured order. From the stack with no layer, which wasn't the check's zero, they were 0.20 V off. The measured values were interpolated or scaled from other doses, and the other elements and quantities are unchecked at this one. No measured shift was compared for C.", "limits": "There is no silicon channel, gate metal or fixed charge, and the layer was put at the interface by hand. The potentials have no explicit long-range electrostatics. PET-MAD's energies favour large dipoles more than r²SCAN's do, so it probably exaggerates differences between layers. The slab's free faces can set its gap. The melt's height is fixed by an assumed volume for each oxide, which the added thickness mostly repeats.", "note": "This is one small glass. Its step scatters from glass to glass by 0.6 to 1.2 V, depending on the layer, so only the mean of many is a prediction. A state's shares are as the DFT code divides it among the atoms, and another division would give other shares.", "zero_of_the_shifts": "The blank only adds HfO₂ to HfO₂, which should shift nothing, yet its vacuum step lies 0.41 ± 0.05 V from that of the stack with no layer, for an unknown cause. So the zero of these shifts is unsure by about that much, and those from the blank were mostly more negative than the measured ones.", "r2SCAN": {"vacuum_step_hafnia_less_silica_eV": -1.126, "slab_gap_eV": 3.657, "highest_filled_state_shares": {"O": 0.94, "Si": 0.0, "Hf": 0.02, "C": 0.03}, "lowest_empty_state_shares": {"O": 0.4, "Si": 0.0, "Hf": 0.6, "C": 0.0}, "threshold_shift_V": -0.424, "largest_force_left_eV_per_angstrom": 1.079, "dopants": {"C": {"effective_coordination_number": 2.15, "oxygen_bond_angstrom": 1.179, "share_of_its_oxygens_on_Si": 0.0, "share_of_its_oxygens_on_Hf": 0.27}}, "Si_O_Si_bridges": 48, "oxygens_on_one_Si": 0, "O_O_bonds": 0}, "structure_from_the_learned_potentials": {"cell_angstrom": [10.5, 10.5, 32.0], "elements": "O Si O Si O O O Si O O Si Si O O Si Si O Si O Si O O O O O O Si O O Si Si O Si O O O O O O O O O Si O Si Si Si Si O O O O O O O O Si Si O O O O Si Si O O Si O O O O Si O O Hf O Hf O O O O O O O Hf Hf O Hf O O O O O O O O O O O Hf O Hf O O O Hf Hf O Hf O Hf O O O O Hf O O O O O Hf Hf Hf O Hf O Hf O O O O O Hf Hf O Hf Hf Hf O Hf O Hf O O O O C C O O C C O O O O O O O C O O O O C C O C O O O O C O O C C C O", "tags": "100110101110011100010110001110011100100000011001011110001000101100111110121121111111111222122111222222212111222122212121222111112221211222211122111111111111111111111111111111111111", "positions_angstrom": [[6.076, 1.27, 12.15], [8.084, 5.656, 6.457], [2.458, 1.23, 7.653], [0.544, 1.537, 11.794], [4.065, 6.031, 9.751], [4.621, 7.228, 5.362], [2.493, 3.07, 9.706], [8.967, 0.831, 7.041], [4.2, 7.035, 12.104], [5.826, 7.975, 10.241], [2.89, 3.328, 11.255], [7.81, 8.662, 6.659], [7.625, 8.585, 8.292], [8.468, 6.796, 10.452], [3.164, 6.29, 11.078], [6.556, 9.139, 9.382], [8.011, 5.58, 8.086], [2.859, 3.557, 5.624], [8.404, 7.239, 6.13], [8.468, 6.725, 12.075], [5.014, 1.647, 7.1], [9.392, 7.957, 12.685], [9.786, 2.601, 11.901], [6.356, 9.006, 6.027], [0.539, 3.223, 7.822], [4.599, 8.04, 7.825], [5.958, 2.542, 11.148], [9.293, 4.362, 10.02], [6.891, 6.882, 12.472], [5.016, 5.669, 5.776], [3.93, 6.607, 8.252], [7.219, 10.079, 10.522], [1.246, 7.386, 9.091], [2.615, 4.882, 11.662], [9.648, 1.973, 6.093], [4.716, 5.544, 7.354], [0.813, 0.944, 10.298], [10.43, 6.488, 8.809], [6.643, 5.344, 5.692], [5.637, 10.237, 8.615], [2.336, 6.854, 8.009], [2.965, 3.714, 7.236], [6.07, 1.26, 8.247], [7.245, 3.483, 11.486], [5.647, 7.732, 11.849], [10.417, 3.417, 6.303], [4.815, 8.59, 6.296], [9.541, 9.565, 12.265], [9.85, 0.458, 8.336], [9.702, 9.477, 10.653], [8.19, 10.258, 12.851], [1.917, 2.357, 12.159], [1.872, 7.161, 10.594], [3.967, 4.629, 5.029], [7.546, 1.38, 7.6], [0.984, 8.976, 8.901], [6.787, 10.341, 12.062], [3.644, 0.997, 6.511], [3.87, 9.921, 6.081], [9.304, 4.615, 6.072], [4.487, 3.139, 11.484], [1.226, 3.705, 5.32], [9.049, 5.807, 9.309], [8.835, 3.871, 11.501], [8.76, 9.914, 6.254], [3.258, 1.998, 5.264], [0.107, 10.198, 9.52], [5.739, 9.2, 12.554], [5.986, 2.189, 9.567], [8.983, 5.214, 12.467], [0.203, 0.178, 12.695], [2.073, 2.758, 8.188], [1.647, 7.153, 13.762], [3.232, 9.126, 25.149], [3.162, 1.952, 22.702], [4.939, 5.238, 22.998], [1.48, 8.011, 25.434], [1.643, 7.71, 23.252], [2.545, 0.173, 22.329], [3.77, 4.473, 14.977], [6.606, 6.931, 21.675], [6.771, 3.834, 21.973], [6.969, 1.576, 20.675], [6.272, 2.976, 16.532], [6.828, 1.783, 22.717], [2.959, 5.748, 22.914], [4.99, 2.544, 23.369], [10.231, 0.098, 26.537], [8.479, 4.196, 26.963], [4.978, 4.195, 26.971], [5.563, 0.148, 22.364], [8.482, 1.39, 26.912], [1.482, 9.45, 26.961], [3.553, 6.86, 21.396], [8.185, 0.079, 22.348], [3.066, 3.968, 21.899], [10.23, 9.126, 25.148], [8.479, 9.448, 26.963], [4.98, 6.638, 26.914], [3.232, 5.346, 26.539], [10.227, 1.348, 24.953], [3.232, 0.095, 26.54], [1.477, 6.64, 26.906], [0.951, 5.237, 22.632], [1.476, 1.391, 26.91], [10.191, 3.496, 22.584], [10.195, 6.834, 22.828], [9.891, 2.417, 20.991], [6.73, 0.096, 26.54], [3.233, 3.876, 25.149], [8.478, 2.76, 25.437], [8.55, 2.664, 23.405], [6.726, 3.877, 25.15], [3.232, 1.349, 24.957], [4.981, 9.447, 26.967], [4.942, 3.982, 21.162], [6.725, 6.6, 24.958], [5.543, 5.849, 15.564], [6.728, 9.127, 25.147], [1.374, 2.647, 23.346], [10.23, 6.598, 24.953], [8.479, 8.011, 25.437], [6.729, 5.345, 26.541], [3.146, 8.849, 22.174], [7.823, 6.855, 18.783], [6.833, 8.995, 22.481], [10.119, 7.796, 21.067], [5.333, 0.31, 20.24], [1.483, 4.198, 26.963], [3.231, 6.599, 24.956], [4.984, 1.39, 26.916], [3.278, 3.159, 17.994], [8.482, 6.637, 26.907], [5.262, 7.314, 20.237], [6.936, 5.574, 23.045], [10.231, 3.874, 25.148], [4.98, 8.009, 25.438], [1.482, 2.76, 25.436], [10.231, 5.346, 26.536], [8.397, 7.813, 23.359], [8.855, 0.81, 20.505], [4.151, 9.115, 20.408], [4.979, 2.759, 25.44], [6.729, 1.351, 24.956], [10.259, 9.848, 20.267], [3.137, 10.077, 11.708], [5.119, 5.374, 19.81], [10.339, 2.619, 17.326], [5.005, 8.408, 17.099], [9.392, 7.462, 17.19], [3.109, 10.238, 14.021], [0.36, 8.796, 20.661], [1.07, 6.409, 14.441], [3.042, 6.287, 17.54], [6.64, 9.103, 20.499], [7.417, 9.658, 17.064], [0.497, 5.672, 15.125], [4.915, 8.315, 23.284], [7.467, 3.675, 18.392], [8.949, 5.23, 22.668], [2.024, 6.035, 18.038], [1.019, 5.778, 18.549], [4.293, 2.029, 20.809], [1.602, 8.7, 20.648], [1.533, 8.576, 16.573], [8.6, 7.182, 17.981], [3.306, 2.021, 18.186], [0.292, 10.422, 15.923], [7.3, 10.477, 17.95], [8.332, 0.544, 18.562], [5.348, 7.84, 18.067], [3.354, 0.878, 18.395], [4.609, 8.916, 16.156], [6.878, 3.322, 17.458], [9.724, 3.081, 16.462], [6.092, 0.366, 18.38], [4.659, 5.155, 15.271], [3.13, 10.155, 12.867], [0.909, 9.5, 16.249], [0.463, 2.166, 18.195]]}, "structure_after_r2SCAN": {"cell_angstrom": [10.5, 10.5, 32.0], "elements": "O Si O Si O O O Si O O Si Si O O Si Si O Si O Si O O O O O O Si O O Si Si O Si O O O O O O O O O Si O Si Si Si Si O O O O O O O O Si Si O O O O Si Si O O Si O O O O Si O O Hf O Hf O O O O O O O Hf Hf O Hf O O O O O O O O O O O Hf O Hf O O O Hf Hf O Hf O Hf O O O O Hf O O O O O Hf Hf Hf O Hf O Hf O O O O O Hf Hf O Hf Hf Hf O Hf O Hf O O O O C C O O C C O O O O O O O C O O O O C C O C O O O O C O O C C C O", "tags": "100110101110011100010110001110011100100000011001011110001000101100111110121121111111111222122111222222212111222122212121222111112221211222211122111111111111111111111111111111111111", "positions_angstrom": [[6.092, 1.277, 12.145], [8.084, 5.656, 6.457], [2.458, 1.23, 7.653], [0.549, 1.538, 11.792], [4.069, 6.024, 9.747], [4.621, 7.228, 5.362], [2.489, 3.067, 9.705], [8.967, 0.831, 7.041], [4.202, 7.031, 12.101], [5.828, 7.971, 10.231], [2.897, 3.322, 11.251], [7.81, 8.662, 6.659], [7.625, 8.585, 8.292], [8.47, 6.797, 10.453], [3.168, 6.285, 11.072], [6.559, 9.14, 9.38], [8.011, 5.58, 8.086], [2.859, 3.557, 5.624], [8.404, 7.239, 6.13], [8.477, 6.73, 12.076], [5.014, 1.647, 7.1], [9.405, 7.959, 12.674], [9.795, 2.607, 11.882], [6.356, 9.006, 6.027], [0.539, 3.223, 7.822], [4.599, 8.04, 7.825], [5.968, 2.545, 11.142], [9.294, 4.369, 10.018], [6.897, 6.895, 12.466], [5.016, 5.669, 5.776], [3.93, 6.607, 8.252], [7.227, 10.075, 10.52], [1.246, 7.386, 9.091], [2.624, 4.876, 11.656], [9.648, 1.973, 6.093], [4.716, 5.544, 7.354], [0.826, 0.938, 10.298], [10.43, 6.488, 8.809], [6.643, 5.344, 5.692], [5.637, 10.237, 8.615], [2.336, 6.854, 8.009], [2.965, 3.714, 7.236], [6.07, 1.26, 8.247], [7.248, 3.494, 11.483], [5.649, 7.735, 11.839], [10.417, 3.417, 6.303], [4.815, 8.59, 6.296], [9.546, 9.568, 12.272], [9.85, 0.458, 8.336], [9.703, 9.49, 10.658], [8.185, 10.245, 12.854], [1.929, 2.349, 12.157], [1.874, 7.154, 10.594], [3.967, 4.629, 5.029], [7.546, 1.38, 7.6], [0.984, 8.976, 8.901], [6.788, 10.341, 12.058], [3.644, 0.997, 6.511], [3.87, 9.921, 6.081], [9.304, 4.615, 6.072], [4.494, 3.136, 11.468], [1.226, 3.705, 5.32], [9.049, 5.811, 9.309], [8.838, 3.876, 11.499], [8.76, 9.914, 6.254], [3.258, 1.998, 5.264], [0.109, 10.199, 9.519], [5.722, 9.209, 12.526], [5.995, 2.19, 9.564], [8.986, 5.215, 12.471], [0.202, 0.188, 12.698], [2.073, 2.758, 8.188], [1.653, 6.579, 14.019], [3.892, 8.75, 24.489], [3.81, 1.56, 22.057], [5.596, 4.833, 22.346], [2.14, 7.636, 24.774], [2.291, 7.326, 22.602], [3.214, -0.222, 21.681], [3.89, 4.123, 14.448], [7.216, 6.548, 21.033], [7.432, 3.453, 21.298], [7.624, 1.183, 20.002], [6.572, 2.585, 15.82], [7.5, 1.418, 22.054], [3.615, 5.346, 22.279], [5.65, 2.166, 22.696], [10.891, -0.277, 25.877], [9.139, 3.82, 26.303], [5.638, 3.82, 26.311], [6.247, -0.228, 21.714], [9.142, 1.015, 26.252], [2.143, 9.074, 26.301], [4.21, 6.46, 20.764], [8.859, -0.3, 21.675], [3.706, 3.571, 21.257], [10.89, 8.75, 24.488], [9.139, 9.072, 26.303], [5.64, 6.263, 26.254], [3.892, 4.97, 25.879], [10.887, 0.973, 24.293], [3.892, -0.28, 25.88], [2.137, 6.264, 26.246], [1.608, 4.842, 22.017], [2.136, 1.016, 26.25], [10.848, 3.103, 21.906], [10.855, 6.438, 22.172], [10.542, 2.0, 20.321], [7.391, -0.279, 25.88], [3.893, 3.5, 24.488], [9.139, 2.385, 24.777], [9.218, 2.289, 22.743], [7.386, 3.501, 24.49], [3.892, 0.974, 24.297], [5.641, 9.071, 26.307], [5.58, 3.579, 20.52], [7.385, 6.224, 24.298], [5.615, 5.453, 15.269], [7.388, 8.752, 24.487], [2.018, 2.25, 22.684], [10.89, 6.223, 24.293], [9.139, 7.636, 24.777], [7.389, 4.969, 25.881], [3.804, 8.447, 21.547], [7.977, 6.448, 18.236], [7.49, 8.606, 21.818], [10.775, 7.397, 20.392], [5.978, -0.078, 19.612], [2.143, 3.822, 26.303], [3.892, 6.224, 24.296], [5.644, 1.014, 26.256], [3.656, 2.541, 17.303], [9.142, 6.262, 26.247], [5.898, 6.897, 19.561], [7.588, 5.187, 22.387], [10.891, 3.498, 24.488], [5.64, 7.633, 24.778], [2.142, 2.385, 24.776], [10.891, 4.97, 25.876], [9.058, 7.422, 22.692], [9.497, 0.396, 19.84], [4.839, 8.711, 19.819], [5.639, 2.383, 24.78], [7.389, 0.975, 24.296], [10.919, 9.446, 19.576], [3.052, 9.986, 11.796], [5.709, 4.961, 19.157], [10.54, 1.851, 16.266], [5.541, 8.121, 16.412], [10.004, 6.822, 17.176], [3.162, 10.172, 14.106], [1.017, 8.399, 19.99], [1.231, 5.67, 14.615], [3.155, 5.531, 17.405], [7.328, 8.744, 19.84], [7.995, 8.917, 16.687], [0.814, 4.766, 15.22], [5.58, 7.943, 22.64], [8.024, 3.264, 17.498], [9.604, 4.844, 21.983], [2.305, 5.165, 18.092], [1.451, 4.803, 18.774], [4.943, 1.638, 20.144], [2.26, 8.307, 20.002], [2.145, 8.221, 16.599], [8.985, 6.683, 17.696], [3.779, 1.426, 17.578], [0.526, 9.583, 15.607], [7.898, 9.902, 17.395], [8.939, 0.033, 17.901], [5.545, 7.492, 17.397], [3.912, 0.301, 17.847], [5.418, 8.677, 15.42], [7.302, 2.919, 16.658], [9.808, 2.005, 15.385], [6.706, -0.093, 17.71], [4.752, 4.785, 14.862], [3.11, 10.076, 12.952], [1.336, 8.906, 16.107], [0.782, 1.728, 17.152]]}, "run_times": ["melt and quench of 2 cells with the learned potential PET-MAD, 64 runs (180 atoms): 2,877 to 6,051 s each on 4 vCPUs (AMD EPYC, Intel Xeon).", "r²SCAN relaxation, 117 runs (180 atoms): 285 to 1,718 s each on 16 vCPUs (AMD EPYC, Intel Xeon).", "HSE06 single point, 3 runs (180 atoms): 545 to 676 s each on 16 vCPUs (AMD EPYC).", "r²SCAN relaxation, 4 runs (180 atoms): 902 to 1,943 s each on 16 vCPUs (AMD EPYC, Intel Xeon)."]}